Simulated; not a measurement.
{"formula": "Hf2CuZn3", "space_group": "Fmmm", "property": "plasma frequency and Fermi velocity", "method": {"name": "r²SCAN", "program": "The DFT code and BoltzTraP2 26.3.1", "known_error": "In our tests on 28 metals, its plasma frequencies missed the measured ones by 13% in the median and were mostly too high, most of all in the magnets Fe and FeSn, at 1.7 and 2.6 times the measured."}, "notes": ["BoltzTraP2 interpolated the bands from 9667 irreducible k-points. The sums over the Fermi surface are at 300 K, without spin–orbit coupling. The plasma frequency is Drude's, unscreened. All electrons are taken to have one mean free path λ, which isn't calculated. Correlations that make electrons heavier are left out."], "values": {"plasma_frequency_eV": 4.91, "rms_fermi_velocity_1e5_m_per_s": 4.78, "resistivity_times_mean_free_path_1e-16_ohm_m2": 10.2, "lowest_plasma_frequency_eV": 4.24, "highest_plasma_frequency_eV": 5.98, "resistivity_times_mean_free_path_along_best_axis_1e-16_ohm_m2": 6.76, "resistivity_times_mean_free_path_along_worst_axis_1e-16_ohm_m2": 14.2}, "structure": {"cell": {"a": 6.166, "b": 8.513, "c": 14.751}, "sites": [["Hf", "8f", 0.25, 0.25, 0.25], ["Hf", "8g", 0.2467, 0, 0], ["Cu", "8i", 0, 0, 0.1668], ["Zn", "8i", 0, 0, 0.3325], ["Zn", "16m", 0, 0.2485, 0.0838]], "relaxed_in": "r²SCAN", "starting_structure": "a calculated one from the Alexandria database"}, "ground_state": {"method": "r²SCAN", "program": "dft", "energy_above_hull_meV_per_atom": 43, "magnetic_order": "none"}, "notes_on_the_results": {"notes": ["The plasma frequency is 5.98 eV along a, 4.32 along b and 4.24 along c, with a root mean square of 4.91. On their own k-mesh, these sums have 0.65 states per eV and atom at the Fermi level.", "The resistivity times λ is 6.76 × 10⁻¹⁶ Ω m² along a, 13.2 along b and 14.2 along c, with a harmonic mean of 10.2."]}, "run_times": {"this_property": ["r²SCAN single point with band energies, 19 runs (12 atoms, 240 k-points): from 13 s (bands at 77 k-points) to 1.9 min (bands at 1,381 k-points) on 16 vCPUs (Intel Xeon), summing to 20 min.", "BoltzTraP2, band interpolation and Boltzmann transport, 4 runs (12 atoms, 8 bands): from 4 s (77 irreducible k-points) to 9 s (1,268 irreducible k-points) on 4 vCPUs, summing to 23 s.", "BoltzTraP2, band interpolation and Boltzmann transport, 2 runs (12 atoms, 8 bands): 56 s (3,564 irreducible k-points) and 6.2 min (9,667 irreducible k-points) on 32 vCPUs (AMD EPYC).", "Together these used 9.3 vCPU-hours."]}}